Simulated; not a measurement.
{"formula": "MgO", "space_group": "P4_2/mnm", "property": "orbital make-up of the electronic states", "method": {"name": "r²SCAN, with Löwdin's projections of the states", "program": "our DFT code", "known_error": "In our tests on 61 crystals, our DFT code and VASP agreed within 0.05 eV on a centre and 1 point on a share nine times in ten, but another choice of orbitals often changes a share by 10 to 60% of itself, and typically moves a centre by 0.1 eV, or by 0.3 for an early metal's d and 0.7 for a metal's p."}, "notes": ["Our DFT code projects the states on free atoms' orbitals, made orthogonal by Löwdin's method, and our own script averages over energy, so counts and shares are approximate.", "A shell's centre is the mean energy of the middle 80% of its filled states, over all its element's atoms, and its marks are the means around their 10% and 90% points. Its count includes its share of the bonds, so a formally empty shell has one too.", "What a shell has below the lowest energy that is counted, as in the 2s bands of N, O and F, is left out, so its count can be short.", "Energies are from the valence-band top, and states are counted down to −12 eV. A shell may have gaps between its marks, so its centre is a mean and needn't be a level. Weight in a distant band can pull a mark far out, and the centre too.", "The shares of the highest filled and the lowest empty state are means over any states that are degenerate with them. Those within 0.3 eV can differ, since a flatter band nearby can outweigh that state.", "The remaining notes are on the crystal's structure and ground state.", "The gap in r²SCAN is typically 20 to 30% too narrow, by our tests."], "caution": "Some of these results are doubtful; see the notes after them.", "structure": {"cell": {"a": 5.499, "c": 3.267}, "sites": [["Mg", "4f", 0.1791, 0.1791, 0], ["O", "4g", 0.1836, 0.8164, 0]], "relaxed_in": "r²SCAN", "starting_structure": "a calculated one from the Alexandria database"}, "values": {"filled_shells": {"O 2p": {"electrons_per_atom": 5.5, "centre_eV": -1.13, "lower_mark_eV": -2.5, "upper_mark_eV": -0.3}}, "shares_within_0.3_eV_of_the_valence_band_top_percent": {"O 2p": 98, "the rest": 2}, "shares_within_0.3_eV_of_the_conduction_band_bottom_percent": {"O 2p": 3, "the rest": 97}, "shares_of_the_highest_filled_state_percent": {"O 2p": 98, "the rest": 2}, "shares_of_the_lowest_empty_state_percent": {"the rest": 100}}, "ground_state": {"method": "r²SCAN", "program": "our DFT code", "energy_above_hull_meV_per_atom": 140, "magnetic_order": "none"}, "notes_on_the_results": {"notes": ["The rest of the states lies in shells that aren't named, such as most elements' outer s, or in no orbital, as between the atoms. At the conduction-band bottom it is so large that the named shells are a poor description. Most metals' empty p shells aren't projected on, so their neighbours' counts and shares take in part of that weight.", "The remaining notes are on the crystal's structure and ground state.", "The crystal lies 140 meV per atom above another structure of this formula, a measured one (COD 9006768) in space group Fm-3m."]}, "run_times": {"this_property": ["Our DFT code, r²SCAN single point with density of states (8 atoms, 200 k-points, 1,700-point k-mesh for the density of states): 17 s on 4 vCPUs (AMD EPYC)."]}}